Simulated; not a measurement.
{"formula": "Mg2CuZn", "space_group": "P4/mmm", "property": "optical response and colour of a metal", "method": {"name": "r²SCAN", "program": "dft", "known_error": "In our tests on 21 metals, its reflectance near 633 nm missed the measured one by 4 percentage points in the median, but by 19 to 28 in copper, TiN and AuAl₂, and in an earlier test by 38 in VN."}, "notes": ["The spectrum is that of independent particles, without local fields or spin–orbit coupling. The free electrons' damping isn't calculated, but taken as 0.1 eV. The transitions between bands are smeared by 0.1 eV, and their lifetimes, which would smooth peaks and dips, are left out.", "A reflectance is a flat surface's at normal incidence, and the colour is that of its mirror reflection in daylight. They and ε are means over polarisations. The film is free-standing and has that mean ε, and the sunlight is AM1.5G. The sphere is far smaller than the wavelength, and a value for a range is a mean over photon energy. The dip is the lowest clear local minimum from 390 to 750 nm, and its place is only rough.", "r²SCAN puts the filled d bands of Cu too high, so any transitions from them begin too low, in a true metal by some tenths of an eV.", "The lowest plasmon is taken as the first energy at which ε₁ rises through zero with an ε₂ under 2, or under 5 if that zero is sharp. The strongest peak of energy loss can lie far higher. Over 8 eV ε₁ often grazes zero, so the plasmon can be many eV wide, and another zero could have counted. Its energy hasn't been tested against measurement."], "structure": {"cell": {"a": 3.166, "c": 6.465}, "sites": [["Mg", "2g", 0, 0, 0.2363], ["Cu", "1c", 0.5, 0.5, 0], ["Zn", "1d", 0.5, 0.5, 0.5]], "relaxed_in": "r²SCAN", "starting_structure": "a calculated one from the Alexandria database"}, "values": {"unscreened_plasma_energy_of_free_electrons_eV": 8.13, "polarisation_of_plasmon_and_onset": "none, as they are those of the mean ε", "lowest_plasmon_eV": 12.39, "interband_onset_eV": null, "reflectance_percent": {"450 nm": 84, "550 nm": 87, "633 nm": 87, "650 nm": 87}, "permittivity_at_633_nm": {"ε1": -33, "ε2": 15}, "dip_in_reflectance": {"wavelength_nm": 480, "reflectance_percent": 80}, "interband_ε2": {"0.5 eV": 51, "0.75 eV": 33, "1 eV": 29, "1.25 eV": 53, "1.5 eV": 50, "2 eV": 13, "3 eV": 3.5, "5 eV": 2.6}, "plasmonic_quality_−ε1/ε2_at_633_nm": 2.2, "colour_CIELAB": {"L*": 95, "a*": 0, "b*": 2, "C*": 2}, "sunlight_absorbed_by_an_opaque_piece_percent": 16, "daylight_through_a_10_nm_film_percent": 21, "width_of_hyperbolic_range_eV": 0.0, "absorption_of_a_small_sphere_in_water_um2_per_um3": {"400 to 700 nm": 7.0, "700 to 1350 nm": 1.9}, "mean_interband_ε2_from_800_to_2500_nm": 41}, "ground_state": {"method": "r²SCAN", "program": "dft", "energy_above_hull_meV_per_atom": 83, "magnetic_order": "none"}, "notes_on_the_results": {"notes": ["With the transitions between bands, the lowest plasmon lies at 12.39 eV, where the mean ε₁ rises through zero and ε₂, with the free electrons' part, is 0.53.", "Up to 8 eV, the mean ε₂ of the transitions between bands has local peaks of 62 at 1.4 eV and 5.5 at 3.8 eV. It is already over 1 at 0.3 eV, the lowest energy that is looked at, so no onset is given. A clear window, in which it stays under 1 just above the plasmon, is looked for only where the plasmon lies under 5 eV.", "The absorption of a small sphere of it in water has no strong, clear peak between 0.5 and 5 eV, but rises to 171 μm² per μm³ by 5 eV. The sphere's plasmon needs ε₁ near −3.5 and a small ε₂.", "The remaining notes are on the crystal's structure and ground state.", "Another structure of this formula, one from Alexandria in space group Cmcm, lies 60 meV per atom below the crystal."]}, "run_times": {"this_property": ["r²SCAN single point with independent-particle optics (4 atoms, 968 k-points, 484-point k-mesh for the optics, 48 bands, k·p interpolation between the k-points): 33 s on 4 vCPUs (Intel Xeon)."]}}